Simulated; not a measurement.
{"material": "amorphous Hf₀.₉Ti₀.₁O₂ on monolayer WSe₂", "family": "amorphous insulators on monolayer channels", "design": {"channel": "WSe2", "host": "Hf", "guest": "Ti", "share": 0.1, "nitrogen": 0}, "what": "band alignment of amorphous Hf₀.₉Ti₀.₁O₂ and monolayer WSe₂, as the mean of 16 stacks", "method": "A stack is periodic, with one perfect trigonal prismatic sheet of 12 formula units between the two faces of a film of the insulator. The film was melted and quenched alone by the learned potential PET-MAD, with every mass set to 25 u, and four hydrogens on each face, which extra anions balance (two H₂O in an oxide). Restraints kept it within 21 Å, the anions apart, and each hydrogen on an anion near its face. That potential, with D3's dispersion, laid the sheet on the film and set the stack's height. Then r²SCAN+rVV10 relaxed its atoms for up to about eight steps at Γ, and r²SCAN at one other k-point lined up the sheet and the film's middle by the potentials at their atoms. The insulator's edges are medians over 6 cells of the glass alone, which PET-MAD quenched and r²SCAN relaxed. They are from PBE0 with 1/ε∞ of exact exchange, in one snapshot of PET-MAD's zero-point and 300 K vibrations. The sheet is cut from the 2H crystal, as r²SCAN+rVV10 relaxes that. Its edges are the free sheet's in HSE06, each moved as spin–orbit coupling moves r²SCAN's. The code is our DFT code, but for the crystal, the spin–orbit shifts and the glass's ε∞, which are VASP's. The optical permittivity is from r²SCAN in VASP.", "check_against_measurements": {"summary": "This method failed its check, against 20 barriers for holes by photoemission on MoS₂ and WS₂ of one or more layers. A change of insulator was 1.31 eV off (root mean square), where 0.5 was allowed and predicting no change gives 1.28. The values were 1.0 eV off, and the worst, one each of TiO₂ and ZnO, 2.5 eV. Three changes of channel on silica were 0.95 eV off, against 0.57. Six conduction edges by internal photoemission were from 0.4 eV too low to 1.4 eV too high. These figures are from before hydrogen was tethered to the anions in the melt. The channel's gap, which the barrier for electrons subtracts, is unchecked, as are the density, the permittivity and the bonds.", "properties": {}}, "caveats": ["The barriers rest on the dipoles of the film's faces, which the potential and the assumed amount of hydrogen set, and the standard errors leave that out. The potential feels no long-range field, and nothing keeps a film unpolarised. So a stack's barriers are for the film's middle, between faces whose own can differ by 2 eV. An insulator that is grown on a sheet may meet it quite differently, and its screening of the sheet's gap isn't included.", "A stack has a gap if r²SCAN gives it over 0.3 eV at its one k-point. The others are averaged in, and the mean is unsound if they are the majority.", "By our own rule, a cell is partly crystallised if its cations' strongest Bragg peak is over half a perfect crystal's. Glassy ones have 0.15 to 0.4 of it, and some lie between.", "The hybrid's gaps of these glasses can miss those of real films by about 2 eV either way. Silica's is 9.9 eV against a measured 8.9 (Afanas'ev and Stesmans, 2000).", "The quick quench leaves defects in some films, such as molecules of water, or silicon with under four anions."], "percent_of_stacks_with_a_gap": 100.0, "channel_gap_ev": 1.763, "values": {"electron_barrier_ev": 1.17, "hole_barrier_ev": 2.893, "insulator_gap_ev": 5.825, "density_g_cm3": 8.658, "optical_permittivity": 4.245}, "standard_errors_of_sampling": {"electron_barrier_ev": 0.143, "hole_barrier_ev": 0.092, "insulator_gap_ev": 0.109, "density_g_cm3": 0.12, "optical_permittivity": 0.05}, "standard_deviation_between_stacks_ev": 0.349, "with_the_glass_edges_from": {"r2scan": {"electron_barrier_ev": 0.2, "hole_barrier_ev": 2.063}, "hse06": {"electron_barrier_ev": 0.774, "hole_barrier_ev": 2.757}, "dielectric_dependent_pbe0_at_rest": {"electron_barrier_ev": 1.116, "hole_barrier_ev": 3.07}}, "partly_crystallised_but_counted_with_the_rest": {"stacks": "0 of 16", "cells_of_the_glass": "0 of 6"}, "estimate_for_four_sheets": {"how": "No such stack was calculated. Four free sheets' edges are placed by the potentials at their outermost sheet's atoms, in the monolayer's line-up. They are from a 6×6 k-mesh, which can widen the gap by about 0.1 eV.", "electron_barrier_ev": 1.286, "hole_barrier_ev": 2.95, "channel_gap_ev": 1.59}, "definitions": "The barrier for holes is the channel's valence edge less the insulator's, and that for electrons is the insulator's conduction edge less the channel's. By our own rule, the glass's valence edge passes over one filled level for every 20 anions, which in oxides usually puts it 0.2 to 0.7 eV under the highest, and with nitrogen can put it further. Its conduction edge passes over up to as many empty levels that are spread over fewer than ten atoms.", "run_times": ["r²SCAN and HSE06 on the channel in our DFT code, 2 runs (3 to 12 atoms): 24 to 45 s each on 16 vCPUs (AMD EPYC, Intel Xeon).", "melt, quench and vibrations of the glass with PET-MAD, 6 runs (99 atoms): 1,401 to 1,451 s each on 4 vCPUs (AMD EPYC).", "r²SCAN relaxation of the glass in our DFT code, 6 runs (99 atoms): 182 to 562 s each on 16 vCPUs (AMD EPYC).", "levels of the glass in our DFT code, once with HSE06 and twice with dielectric-dependent PBE0, 6 runs (99 atoms): 435 to 839 s each on 16 vCPUs (AMD EPYC, Intel Xeon).", "melt and quench of the film with PET-MAD, 16 runs (132 atoms): 1,565 to 3,953 s each on 4 vCPUs (AMD EPYC).", "relaxation of the sheet on the film with PET-MAD and D3, 16 runs (168 atoms): 408 to 950 s each on 4 vCPUs (AMD EPYC).", "r²SCAN+rVV10 relaxation of the stack in our DFT code, 16 runs (168 atoms): 95 to 374 s each on 16 vCPUs (AMD EPYC, Intel Xeon)."]}